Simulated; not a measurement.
{"formula": "V3Fe4Zn", "space_group": "R-3m", "property": "magnetic ordering temperature, exchange couplings and magnons", "method": {"name": "r²SCAN linear response, with a classical Monte Carlo", "program": "The DFT code and UppASD 6.0.2"}, "notes": ["The spins are turned slightly, with all the electrons free to relax, and the energy is mapped on E = −Σ J e·e over pairs of unit vectors, so a positive J favours parallel spins.", "The Curie–Weiss temperature is much rougher than an ordering temperature, and can have the wrong sign where couplings compete.", "A coupling's neighbours are the number of such pairs that an atom of its first site has, on average.", "An element's sites are numbered as they come in the structure.", "The remaining notes are on the crystal's structure and ground state.", "r²SCAN puts the magnetic metals Cr, Fe and Co too low in energy beside many of their compounds, so one that has been made can seem unstable, most of all where that element is among its competing phases.", "r²SCAN can give a metal moments that are too large, or that the real one lacks, and can choose the wrong order."], "caution": "Some of these results are doubtful; see the notes after them.", "values": {"curie_temperature_K": 1260, "mean_field_temperature_K": 1800, "curie_weiss_temperature_K": -2790, "model_keeps_the_order": true, "magnon_bandwidth_meV": 841, "spin_wave_stiffness_meV_Å2": 842, "exchange_stiffness_pJ_per_m": 16, "mean_spins_with_what_they_induce_μB": {"V1": 1.49, "V2": 1.51, "Fe1": 2.23, "Fe2": 2.4}, "chief_couplings": [{"pair": "V1–Fe1", "distance_Å": 2.46, "neighbours": 2, "spins": "opposed", "J_meV": -81.8}, {"pair": "V2–Fe1", "distance_Å": 2.48, "neighbours": 3, "spins": "opposed", "J_meV": -113.8}, {"pair": "V2–Fe1", "distance_Å": 2.55, "neighbours": 1, "spins": "opposed", "J_meV": -51.4}, {"pair": "V1–Fe2", "distance_Å": 2.52, "neighbours": 6, "spins": "opposed", "J_meV": -42.7}, {"pair": "V2–Fe2", "distance_Å": 2.58, "neighbours": 1, "spins": "opposed", "J_meV": -48.0}, {"pair": "V2–Fe2", "distance_Å": 2.58, "neighbours": 3, "spins": "opposed", "J_meV": -23.3}, {"pair": "Fe2–Fe2", "distance_Å": 2.88, "neighbours": 3, "spins": "parallel", "J_meV": 30.4}, {"pair": "Fe1–Fe2", "distance_Å": 2.91, "neighbours": 3, "spins": "parallel", "J_meV": 35.2}, {"pair": "Fe1–Fe2", "distance_Å": 4.05, "neighbours": 3, "spins": "parallel", "J_meV": -23.6}]}, "structure": {"cell": {"a": 4.138, "c": 20.405}, "sites": [["V", "3a", 0, 0, 0], ["V", "6c", 0, 0, 0.2459], ["Fe", "6c", 0, 0, 0.1208], ["Fe", "6c", 0, 0, 0.3728], ["Zn", "3b", 0, 0, 0.5]], "relaxed_in": "r²SCAN", "starting_structure": "a calculated one from the Alexandria database"}, "ground_state": {"method": "r²SCAN", "program": "dft", "energy_above_hull_meV_per_atom": 85, "magnetic_order": "ferrimagnetic"}, "notes_on_the_results": {"notes": ["In this calculation it is a metal.", "All of one atom's couplings add up to: V1 +591, V2 +594, Fe1 +402, Fe2 +228 meV. In such a sum each counts as positive where it favours this order. The model fades them out between 12 and 24 Å, and each sum is of the faded ones, though the chief couplings are given whole. Couplings that aren't listed change these sums markedly. In the model, parallel spins lie 615 meV per spin above this order, with the structure held.", "In the model this order is stable against every small turn, so no spiral, canting or other order lies lower.", "Couplings that oppose this order cancel 45% of those that favour it. The Monte Carlo's figure is sensitive to errors in that share. In a ferrimagnet the Curie–Weiss temperature describes only the susceptibility far above the transition, and says little about the transition itself.", "The magnons are from linear spin-wave theory without anisotropy. Their stiffness is the geometric mean of three principal values that run from 730 to 1100 meV Å². The higher magnons would be broadened by the electrons' spin flips.", "The response is on a k-mesh of 864 points, with a smearing of 0.1 eV.", "A metal's distant couplings converge slowly. In our test on 142 metals of up to 16 atoms, by the force theorem, a k-mesh 1.5 times as fine, with the couplings faded out by 36 Å, changed the mean-field temperature by a median 1%. It changed those stiffnesses and magnon speeds that we would give as values by a median 3%, and one in ten by over 14%, and it reversed the order's stability against small turns in 9 of the metals."]}, "run_times": {"this_property": ["r²SCAN single point (8 atoms, 196 k-points, spin-polarised, light settings): 7 s on 4 vCPUs (AMD EPYC).", "r²SCAN single point with exchange couplings (8 atoms, 864 k-points, spin-polarised): 34 min on 4 vCPUs (Intel Xeon).", "UppASD, classical Heisenberg Monte Carlo temperature scan with the model's ground state and spin waves (7 spins and 14,152 couplings per cell, supercells of some thousands of spins): 15 min on 4 vCPUs (AMD EPYC).", "Together these used 3.3 vCPU-hours."]}}